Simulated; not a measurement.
{"formula": "V4Al5", "space_group": "C2/m", "property": "altermagnetism and spin splitting", "method": {"name": "r²SCAN", "program": "dft", "known_error": "Its classing of a given order agreed with a second analysis for all 137 antiferromagnets in our tests, so it is as sure as the calculated order and structure."}, "notes": ["In the calculated order, spins are opposed in all of the V1–V2 pairs at 2.56 Å and in all of the V1–V1 pairs at 2.96 Å. An element's sites are numbered as they come in the structure. The real crystal's pattern can be another.", "The remaining notes are on the crystal's structure and ground state.", "r²SCAN can give a metal moments that are too large, or that the real one lacks, and can choose the wrong order.", "r²SCAN's large moments on V made several metals' volumes over 5% too large in our tests."], "caution": "The crystal's structure or ground state is in some doubt; see the notes after the results.", "values": {"is_altermagnet": false, "largest_spin_moment_within_a_sphere_μB": 1.61}, "structure": {"cell": {"a": 9.504, "b": 3.36, "c": 8.817, "beta": 109.51}, "sites": [["V", "4i", 0.0113, 0, 0.3366], ["V", "4i", 0.3475, 0, 0.7787], ["Al", "2a", 0, 0, 0], ["Al", "4i", 0.3306, 0, 0.1211], ["Al", "4i", 0.3318, 0, 0.4388]], "relaxed_in": "r²SCAN", "starting_structure": "a calculated one from the Alexandria database"}, "ground_state": {"method": "r²SCAN", "program": "dft", "energy_above_hull_meV_per_atom": 68, "magnetic_order": "antiferromagnetic"}, "notes_on_the_results": {"notes": ["It isn't an altermagnet, since a translation takes one spin's atoms to the other's, which makes the two spins' bands the same at every k-point. None of the orders that were searched is one.", "The remaining notes are on the crystal's structure and ground state.", "Against the structure on which the magnetic orders were first compared, the lowest one's relaxation strains the crystal by up to 2.7% and shifts atoms by up to 0.08 Å."]}}